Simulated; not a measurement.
{"formula": "YCoNiP2", "space_group": "I-4m2", "property": "plasma frequency and Fermi velocity", "method": {"name": "r²SCAN", "program": "The DFT code and BoltzTraP2 26.3.1", "known_error": "In our tests on 28 metals, its plasma frequencies missed the measured ones by 13% in the median and were mostly too high, most of all in the magnets Fe and FeSn, at 1.7 and 2.6 times the measured."}, "notes": ["BoltzTraP2 interpolated the bands from 910 irreducible k-points. The sums over the Fermi surface are at 300 K, without spin–orbit coupling. The plasma frequency is Drude's, unscreened. All electrons are taken to have one mean free path λ, which isn't calculated. Correlations that make electrons heavier are left out.", "These are the figures of the magnetic order that is given, and can change much with that order.", "The remaining notes are on the crystal's structure and ground state.", "r²SCAN puts the magnetic metals Cr, Fe and Co too low in energy beside many of their compounds, so one that has been made can seem unstable, most of all where that element is among its competing phases.", "r²SCAN can give a metal moments that are too large, or that the real one lacks, and can choose the wrong order."], "structure": {"cell": {"a": 3.824, "c": 9.478}, "sites": [["Y", "2a", 0, 0, 0], ["Co", "2c", 0, 0.5, 0.25], ["Ni", "2d", 0, 0.5, 0.75], ["P", "4e", 0, 0, 0.3766]], "relaxed_in": "r²SCAN", "starting_structure": "a calculated one from the Open Quantum Materials Database"}, "values": {"plasma_frequency_eV": 2.32, "rms_fermi_velocity_1e5_m_per_s": 2.84, "resistivity_times_mean_free_path_1e-16_ohm_m2": 32.3, "lowest_plasma_frequency_eV": 2.19, "highest_plasma_frequency_eV": 2.56, "resistivity_times_mean_free_path_along_best_axis_1e-16_ohm_m2": 31.6, "resistivity_times_mean_free_path_along_worst_axis_1e-16_ohm_m2": 33.8}, "ground_state": {"method": "r²SCAN", "program": "dft", "energy_above_hull_meV_per_atom": 27, "magnetic_order": "antiferromagnetic"}, "notes_on_the_results": {"notes": ["The plasma frequency is 2.19 eV in the ab plane and 2.56 along c, with a root mean square of 2.32. On their own k-mesh, these sums have 0.36 states per eV and atom at the Fermi level.", "The resistivity times λ is 31.6 × 10⁻¹⁶ Ω m² in the ab plane and 33.8 along c, with a harmonic mean of 32.3."]}, "run_times": {"this_property": ["r²SCAN single point with band energies, 8 runs (10 atoms, 648 k-points, spin-polarised): from 19 s (bands at 72 k-points) to 57 s (bands at 320 k-points) on 16 vCPUs (AMD EPYC), summing to 4.7 min.", "BoltzTraP2, band interpolation and Boltzmann transport, 4 runs (10 atoms, 8 bands): from 3 s (147 irreducible k-points) to 7 s (910 irreducible k-points) on 4 vCPUs (AMD EPYC), summing to 19 s.", "Together these used 76 vCPU-minutes."]}}